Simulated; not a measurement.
{"formula": "Zn2Ti3O8", "space_group": "P4_332", "property": "relaxed structure and formation energy", "method": {"name": "r²SCAN", "program": "dft", "known_error": "On oxides and halides in our tests, it missed measured formation enthalpies by 0.07 eV per atom and volumes by 1% on average. Its competing phases and elements may have used one too. Put on one zero, their energies agreed within 0.13 meV per atom in nine of ten, but about one magnetic run in fifty ended in another state."}, "notes": ["A learned potential took the relaxation's first steps, and DFT finished it. No distortion of lower symmetry was looked for, except any that an order of spins or orbitals brings, so the crystal may be unstable against one.", "The hull is built from a list of measured and predicted phases of these elements, in the same method. Most of those were relaxed by a learned potential and then loosely by DFT, which in a few left the potential's cell as it was.", "In our tests the cohesive energies of 22 transition metals missed by 0.4 eV per atom on average, and a compound carries its elements' errors in proportion.", "A label such as O1 counts that element's sites, in the structure's order.", "The formation energy is relative to hcp Zn, ω-Ti (lower in r²SCAN than its usual form) and O₂ molecules.", "The relaxed crystal is itself among the listed phases, one from the Materials Project.", "In a wide-gap oxide of Ti, V, Nb, Ta, Mo or W, the gap in r²SCAN is typically 0 to 15% below the measured edge of absorption, by our tests."], "values": {"formation_energy_eV_per_atom": -2.822, "energy_above_hull_meV_per_atom": 0, "cohesive_energy_eV_per_atom": 5.88, "band_gap_eV": 3.13, "gap_is_direct": true, "least_direct_gap_eV": 3.13, "density_g_per_cm3": 4.55, "volume_Å3_per_atom": 11.3, "magnetic_order": "none", "dimensions_of_bonding": 3, "is_polar": false, "nearest_neighbours_Å": {"Ti–O": 1.86, "Zn–O": 1.95}, "neighbours": {"Zn": "4 O (3 at 1.95 and 1 at 1.96 Å) [ZnO₄ tetrahedron]", "Ti": "6 O (2 at 1.86, 2 at 1.99 and 2 at 2.06 Å) [TiO₆ octahedron, uneven bonds, angles 79 to 105°]", "O1": "1 Zn at 1.96 Å and 3 Ti at 2.06 Å", "O2": "2 Ti at 1.86 and 1.99 Å and 1 Zn at 1.95 Å"}, "shortest_distances_of_other_pairs_Å": {"Ti–Ti": 3.04, "Zn–Ti": 3.4, "Zn–Zn": 3.56}, "lowest_mixture_of_other_formulas": [{"formula": "ZnTiO3", "space_group": "R-3", "share_of_atoms": 0.769, "formation_energy_eV_per_atom": -2.655, "structure_is_from": "the Materials Project"}, {"formula": "TiO2", "space_group": "I4_1/amd", "share_of_atoms": 0.231, "formation_energy_eV_per_atom": -3.326, "structure_is_from": "the Materials Project"}], "energy_above_that_mixture_meV_per_atom": -12}, "measured": ["Measured: density 4.52 g/cm³ (ordered spinel, X-ray density)."], "structure": {"cell": {"a": 8.375}, "sites": [["Zn", "8c", 0.2565, 0.2565, 0.2565], ["Ti", "12d", 0.125, 0.3628, 0.8872], ["O", "8c", 0.3916, 0.3916, 0.3916], ["O", "24e", 0.1071, 0.1397, 0.3911]], "relaxed_in": "r²SCAN", "before_relaxation": {"source": "a calculated one from the Open Quantum Materials Database", "space_group": "P4_332", "cell": {"a": 8.387}, "sites": [["Zn", "8c", 0.256, 0.256, 0.256], ["Ti", "12d", 0.125, 0.363, 0.887], ["O", "8c", 0.3912, 0.3912, 0.3912], ["O", "24e", 0.1091, 0.1369, 0.3907]]}}, "notes_on_the_results": {"notes": ["Through its 4 O, Zn shares corners with 9 Ti. Through its 6 O, Ti shares edges with 4 Ti, and corners with 6 Zn.", "The TiO₂ in the mixture lies 14 meV per atom below its usual form, which is in space group P4_2/mnm (COD 9001681).", "Learned potentials relaxed some other structures of this formula and put them higher, and DFT didn't calculate them, so one may still be lower. The nearest are in space groups P6_3mc, C2/m and R-3m, and are estimated to lie about 45, 80 and 90 meV per atom higher.", "No moments survive from a start with parallel spins.", "The band gap is direct, at Γ."]}, "run_times": {"relaxation_and_ground_state": ["The learned potential PET-MAD, first guess at the structure, which DFT may not use (52 atoms): 11 s on 4 vCPUs (Intel Xeon).", "r²SCAN single point, 2 runs (52 atoms): 12 s (3×3×3 k-mesh, spin-polarised) and 20 s (5×5×5 k-mesh) on 16 vCPUs (AMD EPYC).", "r²SCAN relaxation (52 atoms, 3×3×3 k-mesh, 5 steps): 14 s on 16 vCPUs (AMD EPYC).", "r²SCAN single point with band energies, 3 runs (52 atoms, 3×3×3 k-mesh): from 14 s (bands at 7 k-points) to 29 s (bands at 27 k-points) on 16 vCPUs (AMD EPYC), summing to 71 s.", "r²SCAN single point with band energies (52 atoms, 3×3×3 k-mesh, bands at 3 k-points): 29 s on 4 vCPUs (AMD EPYC).", "Together these used 34 vCPU-minutes."]}}